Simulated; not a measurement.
{"formula": "K3SmGa3B12S12I", "space_group": "P6_322", "property": "a calculation that gave no result", "of": "a U for most anions' p and metals' d shells, and the gap", "method": {"name": "ACBN0, starting from the crystal as relaxed in r²SCAN", "program": "Octopus 16.4", "in_general": "ACBN0 gives most anions' p shells and most metals' filled or filling d shells a U, from their Hartree–Fock energy, self-consistently in PBEsol without spin–orbit coupling. Its orbitals aren't orthogonalised, which can change gaps by 1 eV. A magnet starts from its ground state's order, and its orbitals' states aren't searched. On 67 crystals, four magnetic, our tests missed measured gaps by 0.5 eV on average, and by up to 2.4. Our own scripts read the gaps from them.", "caveats": ["Our PAW files hold the 4f electrons of Sm in the core, as those of a trivalent ion, so its 4f moments and levels are left out unless a method treats that shell by name."]}, "notes": ["Its times may leave out other runs that it had begun."], "structure": {"cell": {"a": 12.94, "c": 9.311}, "sites": [["K", "6g", 0.782, 0, 0], ["Sm", "2c", "1/3", "2/3", 0.25], ["Ga", "6g", 0.4601, 0, 0], ["B", "12i", 0.2047, 0.5365, 0.7842], ["B", "12i", 0.2527, 0.5889, 0.6064], ["S", "12i", 0.0671, 0.3936, 0.8212], ["S", "12i", 0.1589, 0.5072, 0.447], ["I", "2b", 0, 0, 0.25]], "relaxed_in": "r²SCAN", "starting_structure": "a measured one from the Crystallography Open Database"}, "notes_on_the_results": {"notes": ["The calculation was stopped at our limit on time or memory, which doesn't show that ACBN0 fails here."]}, "run_times": {"this_calculation": ["Octopus, PBEsol ACBN0 self-consistent DFT+U ground state, unfinished (64 atoms, 2×2×2 k-mesh, 56×76×76 real-space grid): 5.8 h on 32 vCPUs (Intel Xeon)."]}}